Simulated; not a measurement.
{"formula": "Ac2PH2I", "space_group": "P-3m1", "property": "electric field gradients and quadrupole couplings", "method": {"name": "r²SCAN", "program": "dft", "known_error": "In our tests on 74 crystals, 83 quadrupole couplings of various elements lay typically 10% from the measured ones, and within 25% four times in five, though small ones can be far off."}, "notes": ["The gradients are for atoms at rest. Vzz is the tensor's principal value of largest size. A coupling is the size of eQVzz/h, for the isotope's tabulated quadrupole moment Q (Stone, IAEA, INDC(NDS)-0833, 2021).", "Spin–orbit coupling is left out, which can move the gradients at and beside I. In our tests it moved some heavy elements' by next to nothing, and Bi's in Bi₂Se₃ by over half.", "We haven't compared a gradient at Ac with measurement, so the known error doesn't cover it.", "Our tests had no ²H.", "The remaining notes are on the crystal's structure and ground state.", "The gap in r²SCAN is typically 20 to 30% too narrow, by our tests."], "values": {"sites": {"Ac": {"Vzz_1e21_V_per_m2": 25.4, "asymmetry": 0.0}, "P": {"Vzz_1e21_V_per_m2": -0.036, "asymmetry": 0.0}, "H": {"Vzz_1e21_V_per_m2": -0.31, "asymmetry": 0.0, "isotope": "2H", "quadrupole_coupling_size_MHz": 0.021, "highest_NQR_line_MHz": 0.016}, "I": {"Vzz_1e21_V_per_m2": 13.2, "asymmetry": 0.0, "Vzz_axis": "along c", "isotope": "127I", "quadrupole_coupling_size_MHz": 219, "highest_NQR_line_MHz": 65.7}}}, "structure": {"cell": {"a": 4.328, "c": 8.927}, "sites": [["Ac", "2d", "1/3", "2/3", 0.2062], ["P", "1a", 0, 0, 0], ["H", "2d", "1/3", "2/3", 0.7575], ["I", "1b", 0, 0, 0.5]], "relaxed_in": "r²SCAN", "starting_structure": "a calculated one from the Alexandria database"}, "ground_state": {"method": "r²SCAN", "program": "dft", "energy_above_hull_meV_per_atom": 0, "magnetic_order": "none"}, "notes_on_the_results": {"notes": ["By Löwdin's projections, I's p orbital along the axis of Vzz holds 1.65 electrons, and the two across it 1.75 each on average. These counts move charge from anions to cations, so they compare only between sites with like neighbours, and to about 0.03 electron. In our tests an imbalance of under 0.2 electron followed the gradient poorly."]}, "run_times": {"this_property": ["r²SCAN single point with electric field gradients (6 atoms, 375 k-points): 17 s on 4 vCPUs (Intel Xeon).", "r²SCAN single point (6 atoms, 375 k-points): 17 s on 4 vCPUs (Intel Xeon).", "Together these used 2.3 vCPU-minutes."]}}